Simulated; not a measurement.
{"formula": "Fe4Pd5Pt", "space_group": "P4/mmm", "property": "plasma frequency and Fermi velocity", "method": {"name": "r²SCAN", "program": "The DFT code and BoltzTraP2 26.3.1", "known_error": "In our tests on 28 metals, its plasma frequencies missed the measured ones by 13% in the median and were mostly too high, most of all in the magnets Fe and FeSn, at 1.7 and 2.6 times the measured."}, "notes": ["BoltzTraP2 interpolated the bands from 392 irreducible k-points. The sums over the Fermi surface are at 300 K, without spin–orbit coupling. The plasma frequency is Drude's, unscreened. All electrons are taken to have one mean free path λ, which isn't calculated. Correlations that make electrons heavier are left out.", "These are the figures of the magnetic order that is given, and can change much with that order.", "The remaining notes are on the crystal's structure and ground state.", "r²SCAN puts the magnetic metals Cr, Fe and Co too low in energy beside many of their compounds, so one that has been made can seem unstable, most of all where that element is among its competing phases.", "r²SCAN can give a metal moments that are too large, or that the real one lacks, and can choose the wrong order."], "caution": "The crystal's structure or ground state is in some doubt; see the notes after the results.", "values": {"plasma_frequency_eV": 6.24, "rms_fermi_velocity_1e5_m_per_s": 5.62, "resistivity_times_mean_free_path_1e-16_ohm_m2": 8.41, "lowest_plasma_frequency_eV": 4.94, "highest_plasma_frequency_eV": 6.79, "resistivity_times_mean_free_path_along_best_axis_1e-16_ohm_m2": 6.72, "resistivity_times_mean_free_path_along_worst_axis_1e-16_ohm_m2": 16.8, "spin_polarisation_of_current_percent": 35}, "structure": {"cell": {"a": 2.716, "c": 18.972}, "sites": [["Fe", "2g", 0, 0, 0.0983], ["Fe", "2g", 0, 0, 0.2948], ["Pd", "1c", 0.5, 0.5, 0], ["Pd", "2h", 0.5, 0.5, 0.1964], ["Pd", "2h", 0.5, 0.5, 0.3904], ["Pt", "1b", 0, 0, 0.5]], "relaxed_in": "r²SCAN", "starting_structure": "a calculated one from the Alexandria database"}, "ground_state": {"method": "r²SCAN", "program": "dft", "energy_above_hull_meV_per_atom": 71, "magnetic_order": "ferromagnetic", "kind_of_order_is_decided_in_this_method": false}, "notes_on_the_results": {"notes": ["The plasma frequency is 6.79 eV in the ab plane and 4.94 along c, with a root mean square of 6.24.", "The resistivity times λ is 6.72 × 10⁻¹⁶ Ω m² in the ab plane and 16.8 along c, with a harmonic mean of 8.41.", "The mean plasma frequency is 5.12 eV for the majority spin and 3.57 eV for the minority spin, which add in squares. In these sums the two spins have 0.14 and 0.52 states per eV and atom, with root-mean-square velocities of 10.0 and 3.62 × 10⁵ m/s. With one relaxation time, the current's spin polarisation is 35%, in favour of the majority spin.", "The remaining notes are on the crystal's structure and ground state.", "The magnetic order is undecided, since the lowest states are too close to rank with confidence."]}, "run_times": {"this_property": ["r²SCAN single point with band energies, 6 runs (10 atoms, 676 k-points, spin-polarised): from 14 s (bands at 77 k-points) to 47 s (bands at 320 k-points) on 16 vCPUs, summing to 3.3 min.", "BoltzTraP2, band interpolation and Boltzmann transport, 3 runs (10 atoms): from 33 s (27 bands, 165 irreducible k-points) to 40 s (27 bands, 392 irreducible k-points) on 4 vCPUs (AMD EPYC), summing to 1.8 min.", "Together these used 60 vCPU-minutes."]}}